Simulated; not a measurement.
{"what": "The passage of one H₂O molecule from the gas through monolayer h-BN with a 16-atom hole (four rings, fused as in pyrene) whose 10 rim atoms each carry one H.", "series": ["Gases through monolayer h-BN with a 16-atom hole (four rings, fused as in pyrene) whose 10 rim atoms each carry one H (the gas changes)", "H₂O through openings in monolayer h-BN (the opening changes)", "H₂O through sheets with a 16-atom hole (four rings, fused as in pyrene) whose 10 rim atoms each carry one H (the sheet changes)"], "method": "Plane-wave PAW DFT in VASP 6.6.1, with Gaussian smearing of 0.01 eV, and a correction of the energy for the cell's dipole. Structures, and every value that names no other method, are from r²SCAN+rVV10 on Γ alone, at its own lattice constant. Structures, paths and vibrations are on quicker settings (450 eV, coarser grids and softer datasets), and the values under energies are single points at 500 eV. At each minimum and top the next lower total moment was tried too. So was the next higher, if the free guest and the empty sheet have that much, if moments were opposed, or if the gap for turning a spin was under 1.2 eV. Where a low-lying state had two or more unpaired electrons on separate atoms, one start with those opposed was tried as well. The values of HSE06+D3(BJ), rev-vdW-DF2, RPBE+D3(0) are single points at those structures, from r²SCAN+rVV10's lowest spin state and any of another total within 0.4 eV, and not their own minima or saddles. D3 is added by the library dftd3, with no three-body term. The periodic cell is neutral, with one guest, and the sheet free-standing, with no substrate or field. Spin is collinear, with no spin–orbit coupling. Energies are static, with no zero-point or thermal terms, except where they say so.", "search": "The learned potential PET-MAD-S 1.6 proposed the structures. It relaxed the gas from 36 random places and turns within the sheet, each at a fixed height and within 4.2 Å of the defect's middle, and from ten above it. From 2 of the lowest of those in which the gas and the sheet stayed whole, it pulled the gas out to both sides, which gave 2 whole ways through. r²SCAN+rVV10 followed the lowest 2 unlike ones from end to end, by our own optimiser: each image was relaxed across the path, with a spring to its proposed place, and the saddles of any highest humps were then converged with no spring. A saddle's order was tested only in the gas's own vibrations. Minima were relaxed in r²SCAN+rVV10 with every atom free and the cell fixed. No way was tried on which the gas comes out in pieces or changes atoms with the sheet, and reactions weren't searched for, so a lower route or minimum may exist.", "lab_check": "This kind missed four of its five marks against measurements, in r²SCAN+rVV10, one of them only for want of two rates. The barriers out of bilayer silica's cage for Ar, Kr and Xe are 1% under, 11% over and 22% over those that we infer from release temperatures on Ru (Zhong et al., Adv. Funct. Mater. 29, 1806583), so their rise from Ar to Xe is 57% too steep. Ten wells on graphene are 19% deeper in all than values scaled from graphite's, and neon's twice as deep. Three wells' heights are within 4%. Of twelve measured limits on rates through perfect sheets, ten are met, and for two we have no rate. We found no measured barrier for a known vacancy, boundary or hole, so those are unchecked.", "known_errors": "The search can miss a lower path or minimum. Eight random cases were searched again, harder and from another seed: seven gave the same within 2 meV, and one a top 16% higher. In cells 1.8 times as large, three cases on graphene and h-BN had tops and wells within 7%. The other functionals are at the main one's lattice constant, so part of their spread is strain. In graphene and h-BN, RPBE gains about 0.8 eV for each Å by which the sheet's bonds lengthen in all, which can be most of a low barrier, and rev-vdW-DF2 a third of that. On the chalcogenides that turns the relaxations' noise into up to 0.01 eV, or all of helium's well. ", "definitions": "Energies count from the free, relaxed gas and the empty sheet, unless they say otherwise. The path runs from above the sheet to below it. A height is that of the gas's centre of mass over the sheet's middle plane, as that lies about the opening. A well is a minimum in which the gas is whole, and none of its atoms lies within 1.2 times their covalent radii's sum of one of the sheet's. A minimum that fails that test counts as bonded, but for a noble gas's. The energy that is simply called the well's is that of the lowest before the path's first hump, or where the faces are alike or, as here, a flat sheet buckles by under 0.3 Å, of any deeper one after its last, whose mirror image would come first. One within the opening is any between the first and last humps, and can lie outside the sheet. The contacts are the shortest, and the tightest for the atoms' covalent radii, and needn't be whole shells. An element's widening is the mean move, away from the gas and within the sheet's plane, of its atom that is nearest to the gas and any up to 0.3 Å further. A tilt is the angle of the line from its O to the mean of its H from the upward normal.", "empty_sheet": {"cell": "B56N56H10", "lattice_constant_A": 2.498, "faces_are_alike": false, "widest_straight_channel_radius_to_the_nuclei_A": 2.97, "buckling_A": 0.24, "cell_moment_muB": 0, "gap_between_the_cells_levels_at_Γ_eV": {"r²SCAN+rVV10": 5.06, "HSE06+D3(BJ)": 5.79}, "about": "This is the lowest form that was found from starts near the plain cut. One whose atoms have hopped to other sites could be lower.", "largest_move_as_the_opening_relaxed_A": 0.46}, "free_gas": {"bonds_A": ["O–H 0.964", "O–H 0.964"], "moment_muB": 0}, "outcome": "In r²SCAN+rVV10 the path's images show no hump of over 0.02 eV, so no saddle was climbed.", "energies": {"well_over_the_free_gas_eV": {"r²SCAN+rVV10": -0.36, "HSE06+D3(BJ)": -0.32, "rev-vdW-DF2": -0.33, "RPBE+D3(0)": -0.35}}, "agreement": {"well_over_the_free_gas": "The 4 functionals span 0.040 eV (11% of r²SCAN+rVV10's value), and agree on the sign."}, "well": {"height_A": 0.1, "from_the_axis_A": 1.13, "tilt_degrees": 67, "own_bonds_A": ["O–H 0.966", "O–H 0.966"], "closest_contacts_A": ["O to H 2.45", "O to H 2.68", "O to H 2.73", "O to H 2.75"], "bader_charge_e": 0.01, "largest_move_of_a_sheet_atom_A": 0.14, "cell_moment_muB": 0, "gap_between_the_cells_levels_at_Γ_eV": {"r²SCAN+rVV10": 4.95, "HSE06+D3(BJ)": 5.51}}, "path": {"about": "In r²SCAN+rVV10 on the quicker settings, with the smearing's entropy. Here energies count from the first image, in which the gas is already near the sheet, at about -0.09 eV from the free gas. The images include the saddles that were climbed. The others are only roughly relaxed, on springs, and can lie a few per cent over those. Of two humps that mirror each other only one was climbed.", "images_height_A": [3.64, 3.1, 2.55, 2.05, 1.75, 1.4, 0.95, 0.5, 0.05, -0.31, -0.54, -0.94, -1.35, -1.72, -2.11, -2.65, -3.2, -3.74], "images_eV": [0.0, -0.07, -0.13, -0.17, -0.19, -0.22, -0.25, -0.27, -0.27, -0.27, -0.27, -0.25, -0.22, -0.19, -0.17, -0.12, -0.04, 0.01], "images_tilt_degrees": [22, 19, 20, 13, 31, 38, 46, 51, 64, 85, 122, 130, 142, 156, 162, 163, 158, 160], "other_paths_tops_eV": [-0.19]}, "structures": {"about": "Cartesian positions in Å, from r²SCAN+rVV10, of the guest and then of 30 of the sheet's atoms about its way.", "cell": [[19.986, 0.0, 0.0], [-9.993, 17.309, 0.0], [0.0, 0.0, 14.0]], "empty": ["B -3.12 4.69 -0.12", "N -1.87 4.02 -0.13", "B 1.87 -3.99 0.07", "B -0.62 4.70 -0.08", "N 0.62 4.01 -0.06", "B 4.39 0.38 0.07", "B 3.15 2.53 0.04", "N 4.39 1.81 0.06", "B 1.87 4.68 -0.01", "N 3.13 3.95 0.02", "B -5.62 0.36 -0.08", "N -4.41 -0.39 -0.07", "N -5.62 1.81 -0.12", "B -3.12 -3.96 0.03", "N -1.86 -4.69 0.05", "B -4.38 -1.81 -0.02", "N -3.16 -2.55 0.01", "B -4.40 2.54 -0.15", "B -0.61 -3.99 0.06", "N 0.63 -4.70 0.06", "H -0.56 -2.80 0.08", "H -2.29 -2.05 0.00", "H -3.54 0.11 -0.08", "H -3.37 1.94 -0.19", "H -1.87 3.01 -0.14", "H 0.63 3.00 -0.07", "H 2.14 1.89 0.06", "H 3.33 -0.18 0.09", "H 3.55 -2.05 0.09", "H 1.82 -2.79 0.09"], "well": ["O -1.11 0.44 0.07", "H -0.90 0.31 1.00", "H -0.37 0.05 -0.41", "B -3.12 4.68 -0.14", "N -1.87 4.01 -0.14", "B 1.87 -3.99 0.12", "B -0.63 4.70 -0.07", "N 0.62 4.01 -0.04", "B 4.39 0.38 0.13", "B 3.15 2.53 0.09", "N 4.39 1.81 0.10", "B 1.87 4.68 0.02", "N 3.13 3.95 0.05", "B -5.62 0.36 -0.18", "N -4.41 -0.39 -0.18", "N -5.63 1.81 -0.20", "B -3.12 -3.96 -0.02", "N -1.86 -4.68 0.03", "B -4.38 -1.81 -0.12", "N -3.16 -2.54 -0.08", "B -4.40 2.54 -0.24", "B -0.61 -3.99 0.07", "N 0.63 -4.70 0.09", "H -0.56 -2.79 0.09", "H -2.30 -2.02 -0.10", "H -3.52 0.10 -0.22", "H -3.37 1.95 -0.33", "H -1.86 3.00 -0.17", "H 0.61 3.00 -0.06", "H 2.14 1.88 0.12", "H 3.33 -0.18 0.16", "H 3.55 -2.05 0.17", "H 1.82 -2.79 0.14"]}, "run_times": ["r²SCAN+rVV10 relaxations of the perfect sheet's unit in VASP, at eight lattice constants (2 atoms): 412 s on 8 vCPUs (AMD EPYC).", "starting structures, relaxed by the learned potential PET-MAD-S 1.6, 2 runs (122 atoms): 122 to 554 s each on 4 vCPUs (AMD EPYC).", "r²SCAN+rVV10 relaxation in VASP, with any trials of other spin states, 8 runs (122 to 125 atoms): 945 to 11,182 s each on 16 vCPUs (AMD EPYC, Intel Xeon).", "r²SCAN+rVV10 relaxation in VASP, with any trials of other spin states (3 atoms): 185 s on 8 vCPUs (AMD EPYC).", "a search for resting places and paths, by the learned potential PET-MAD-S 1.6 (125 atoms): 1,406 s on 8 vCPUs (Intel Xeon).", "r²SCAN+rVV10 relaxation of one image across its path, in VASP, 40 runs (125 atoms): 452 to 2,290 s each on 16 vCPUs (AMD EPYC, Intel Xeon).", "r²SCAN+rVV10 search for a saddle in VASP, with the guest's vibrations and any trials of other spin states there (125 atoms): 5,763 s on 16 vCPUs (AMD EPYC).", "single points in VASP, with any trials of other spin states, by r²SCAN+rVV10, rev-vdW-DF2, RPBE+D3(0), 2 runs (122 to 125 atoms): 2,032 to 2,047 s each on 16 vCPUs (AMD EPYC).", "single points in VASP, with any trials of other spin states, by r²SCAN+rVV10, HSE06+D3(BJ), 2 runs (122 to 125 atoms): 1,416 to 1,648 s each on 32 vCPUs (AMD EPYC, Intel Xeon).", "the guest's vibrations by finite differences, in r²SCAN+rVV10, in VASP (3 atoms): 719 s on 8 vCPUs (AMD EPYC).", "single points in VASP, with any trials of other spin states, by r²SCAN+rVV10, rev-vdW-DF2, RPBE+D3(0) (3 atoms): 281 s on 8 vCPUs (AMD EPYC).", "single points in VASP, with any trials of other spin states, by r²SCAN+rVV10, HSE06+D3(BJ) (3 atoms): 198 s on 8 vCPUs (AMD EPYC).", "single points in VASP, with any trials of other spin states, by r²SCAN+rVV10 (3 atoms): 125 s on 8 vCPUs (AMD EPYC)."]}